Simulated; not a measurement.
{"formula": "K4B10O15(OH)4", "space_group": "C2/c", "property": "refractive index and optical absorption", "method": {"name": "r²SCAN by independent particles, moved to HSE06's gap, without excitons, local fields, phonons or spin–orbit coupling", "program": "dft", "known_error": "In our tests on 54 crystals with direct gaps over 1.2 eV, it missed the refractive index measured below the gap by 3% on average, while Abbe numbers were about a quarter too high, and absorption near the edge was often only half the measured."}, "notes": ["The onsets share the error of HSE06's gap. In our tests on 19 crystals other than halides to which it gave over 6 eV, HSE06 missed the measured gap, mostly an edge of absorption, by 0.65 eV on average, and was usually too narrow.", "The remaining notes are on the crystal's structure and ground state.", "The gap in r²SCAN is typically 20 to 30% too narrow, by our tests."], "structure": {"cell": {"a": 18.021, "b": 6.852, "c": 13.239, "beta": 95.19}, "sites": [["K", "8f", 0.0611, 0.1333, 0.4326], ["K", "8f", 0.2162, 0.3907, 0.347], ["H", "8f", 0.0625, 0.3428, 0.2239], ["H", "8f", 0.1684, 0.0912, 0.8451], ["B", "8f", 0.036, 0.34, 0.83], ["B", "8f", 0.0828, 0.1569, 0.6879], ["B", "8f", 0.109, 0.3909, 0.9977], ["B", "8f", 0.1303, 0.1645, 0.1453], ["B", "8f", 0.2259, 0.4038, 0.0993], ["O", "4e", 0, 0.5392, 0.25], ["O", "8f", 0.019, 0.2063, 0.6299], ["O", "8f", 0.0731, 0.4598, 0.9104], ["O", "8f", 0.0887, 0.2327, 0.0495], ["O", "8f", 0.0939, 0.2267, 0.233], ["O", "8f", 0.0957, 0.2191, 0.7866], ["O", "8f", 0.136, 0.0474, 0.6455], ["O", "8f", 0.1739, 0.4949, 0.0317], ["O", "8f", 0.2049, 0.0123, 0.8883], ["O", "8f", 0.2089, 0.2414, 0.1503]], "relaxed_in": "r²SCAN", "starting_structure": "a measured one from the Crystallography Open Database"}, "values": {"refractive_index_at_long_wavelengths": 1.53, "electronic_permittivity": 2.33, "refractive_index_at_589_nm": 1.54, "refractive_index_at_589_nm_by_polarisation": {"at 35° from c": 1.52, "along b": 1.53, "at 41° from a": 1.56}, "birefringence_at_long_wavelengths": 0.042, "birefringence_at_589_nm": 0.043, "abbe_number": 87, "onset_of_direct_absorption_at_1_per_μm_eV": 7.66, "onset_above_band_gap_eV": 0.65, "onset_of_direct_absorption_at_10_per_μm_eV": 8.7, "direct_absorption_at_589_nm_per_μm": 0, "efficiency_of_an_ideal_solar_cell_0.5_μm_thick_by_direct_absorption_percent": 0.0}, "ground_state": {"method": "r²SCAN", "program": "dft", "energy_above_hull_meV_per_atom": 0, "magnetic_order": "none"}, "notes_on_the_results": {"notes": ["Every transition is moved up by 1.17 eV, which makes the least direct gap 7.02 eV, as in HSE06. That is also its band gap, to within 0.02 eV.", "The transition across r²SCAN's least direct gap, at Γ, is weak: its Kane energy 2|p|²/m is 0.10 eV, as a mean over polarisations. That is summed over the 2 transitions within about 0.03 eV of the lowest. The first transition at that point whose mean Kane energy is 1 eV or more lies 2.50 eV higher.", "Direct absorption that is under 1 per μm, but can still matter in a thick piece, begins at the least direct gap of 7.02 eV.", "Some polarisation reaches 1 per μm at 7.36 eV, and at 7.88 eV all of them do, a spread of 0.52 eV. The first polarisation lies at 17° from a and the last at 8° from c, 60° apart.", "Up to 14 eV, the mean ε₂, smoothed by 0.1 eV, has peaks of 2.0 at 10.2 eV and 2.1 at 12.7 eV."]}, "run_times": {"this_property": ["HSE06 single point with band energies (74 atoms, 9 k-points, bands at 5 k-points): 34 s on 32 vCPUs (AMD EPYC).", "r²SCAN single point with independent-particle optics (74 atoms, 24 k-points, 12-point k-mesh for the optics, 385 bands, k·p interpolation between the k-points): 74 s on 16 vCPUs (AMD EPYC).", "r²SCAN single point with independent-particle optics (74 atoms, 24 k-points, 1 k-point for the optics, 135 empty bands): 42 s on 16 vCPUs (AMD EPYC).", "Together these used 49 vCPU-minutes."]}}